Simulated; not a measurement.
{"property": "capture of carriers at a defect's level", "host": "monoclinic HfO₂", "formula": "HfO2", "space_group": "P2_1/c", "defect": "Mg on a site of Hf next to Sc on a site of Hf", "symbol": "Mg_Hf–Sc_Hf", "level": "(-1/-2)", "method": "Every value is calculated by DFT, and not measured, in our plane-wave PAW DFT code. Each is under its method's name: the screened hybrid HSE06; DD-r²SCAN, which is r²SCAN with a share of 1/ε∞ = 0.22 of unscreened exact exchange; the middle-range hybrid HISS; or plain r²SCAN, whose gap is too narrow. The cell has 144 sites, on r²SCAN's lattice, with one mean-value k-point and smooth cutoffs centred on 510 eV (HSE06 and HISS) and 540 eV (DD-r²SCAN and r²SCAN). Each charge's start came from a search of many sites, shapes and spins in r²SCAN and HSE06, on an earlier build. HSE06 relaxed those starts. To find two states that a downhill path joins, one charge's structure is then given the other charge and relaxed. Each method relaxed both states at those spins, and followed each along the line through the minima, with closed shells kept unpolarised. Lower electronic states were searched for at both minima's structures, and not at the other points. The points take a looser SCF tolerance than the default, which moved a test's energy by under 0.2 meV. Where the carrier leaves its orbital on the defect, the difference of the two curves is extended as a straight line. Levels have Kumagai and Oba's correction (Phys. Rev. B 89, 195205), and count from that method's own band edges. The ions beyond the cell are added, as a second vibration that a point charge displaces, to the relaxation energies, Huang–Rhys factors, light, barriers and cross-sections. Cross-sections follow Alkauskas, Yan and Van de Walle (Phys. Rev. B 90, 075202), on each method's anharmonic curves. All take HSE06's electron–phonon coupling with the bands within 26 meV of the edge, uncorrected for the cell's charge, and a point charge's Sommerfeld factor at HSE06's harmonic mean mass. That analysis is by our own code. There is no spin–orbit coupling, dispersion term, vibrational entropy or narrowing of the gap by vibrations.", "lab_check": {"result": "This kind missed most of the marks that were set before it was compared with measurements. Only its levels passed. The figures are HSE06's, mostly for Si, Ge and GaN, and no gate oxide or silicon nitride was checked.", "levels": "Passed in HSE06 and DD-r²SCAN, and missed in the other two. 55 of 57 were found, and missed by 0.13 eV on average (10% of the gap), and by up to 0.67. DD-r²SCAN's missed by 0.13, HISS's by 0.18 and r²SCAN's by 0.28. Differences within a host missed by 0.14 eV, which is 90% of their mean size, though those over 0.2 eV had the right sign in 93% of pairs. The only three in oxides (Ga₂O₃ and ZnO) were all about 0.4 eV too shallow (34 to 71% of their depth). HSE06's gaps of GaN and AlN are 8% too narrow, and the other hybrids' 5 to 16% too wide. Oxides' gaps may be further off.", "relaxation_energies": "Missed. 20 were too large by 0.17 eV on average (53% of the measured mean), as an offset and not a factor, and the other hybrids' were larger still. In GaN about 0.07 eV of that comes from how the measured ones are defined. Changes within a host were good to 28%, and those over 0.1 eV had the right sign in 96% of pairs. Ten phonon energies were 37% too low, largely as they leave out the ions beyond the cell.", "light": "Missed. All 16 energies were too low, by 0.45 eV on average (17%; DD-r²SCAN's missed by 12% and HISS's by 11%) and by up to 1.3 in ZnO, though changes over 0.2 eV within a host all had the right sign. Ten widths in GaN were within 11% on average, but their order was unreliable.", "cross_sections": "Missed badly. 30 of 44 got a value. The 16 that release under three times their relaxation energy were off by a median factor of 10, and by up to 10⁵. The other 14 were off by a median factor of about 6,000, and by up to 10¹⁰ or more, nearly all too low, as were all 7 at attractive centres.", "barriers": "Missed. The cross-sections' own had a value for only 11, which missed by 0.02 eV on average, or as much as their size. Of the 16 classical barriers on the curves, 8 were under 0.1 eV, and the rest were 0.12 to 2.3 eV. So a high barrier or a small cross-section here doesn't show that the real capture is slow."}, "known_error": "A random sample, of 69 levels of 25 defects, was repeated in HSE06 in a cell about twice as large, at one k-point. In gaps over 2 eV the levels moved by 0.3% of the gap on average, the relaxation energies by 1.5% of their mean and the barriers by 5% of theirs. In narrower gaps those were 1.3%, 7% and 27%, the last mostly in a few cases. Cross-sections typically moved under twofold, but at worst by over 10⁵ (in Ge). By the later, fuller set of those repeats, about one in nine distances between the minima, and one in seven Huang–Rhys factors, moved by 10% or more. Searching 26 crossings in all coordinates changed their barriers by about 20% of their mean, and lowered 5 by over 0.1 eV. In a small cell, VASP's HSE06 repeated 172 sums of the two relaxation energies to 0.3% of their mean in the wider gaps, and to 0.5% in the narrower. In one more it ended in another electronic state, and was 55% higher. A barrier that rests on an extended curve is rough. Searching 61 defects again, with three times the random moves, found a lower state at 7 of their 183 stable charges (4%).", "definitions": "Q is the mass-weighted distance along the straight line from the higher charge's minimum (x = 0) to the lower's (x = 1). A charge's relaxation energy is its energy at the other's structure above its own minimum. Its phonon energy is from the cell's curvature along Q about that minimum, and its Huang–Rhys factor counts the phonons in its relaxation. A barrier on the curves is the least classical energy at which the two states meet, with the carrier at its band's edge. Tunnelling or a crossing off the line can make a real activation energy far lower, and a repulsive centre's field adds to it. Marcus's is (released − λ)²/4λ, for the mean relaxation energy λ, where the two are within twofold. A capture is inverted if it releases more than the final charge's relaxation energy. Light's energies are vertical ones, between the level and that band's edge. They're given where they lie in the gap and both charges keep the carrier on the defect, and don't show that it glows. A width is at half height, for a Gaussian. It takes one vibration along the line for all those in the cell, and so is narrower than they would give wherever soft and stiff ones both take part. A cross-section is for direct capture by many phonons alone, into one final structure, and is the coefficient over √(3kT/m), with the density-of-states mass. It leaves out capture through excited or hydrogen-like states, other vibrations, Auger capture and light, so a real one can be far larger. The carrier is taken to be in its band, though many oxides trap holes by themselves. A host's atom between the sites, with an empty site beside it, has sometimes just swung aside by about 1 Å, with its bonds whole. A small v is a vacancy.", "notes_with_values_in_HSE06_unless_they_name_another_method": ["In this host HSE06 traps a hole with no defect, about 0.11 eV from its band's edge. So a defect binds one only by as much as its level is deeper than that.", "Some of these results are doubtful; see the notes after them."], "band_gap_eV": {"HSE06": 5.72, "DD-r²SCAN": 6.58, "HISS": 6.58, "r²SCAN": 4.59}, "level_above_valence_band_eV": {"HSE06": 2.02, "DD-r²SCAN": 2.18, "HISS": 2.49, "r²SCAN": 0.99}, "distance_between_the_minima_u½Å": {"HSE06": 5.73, "DD-r²SCAN": 5.72, "HISS": 5.73, "r²SCAN": 5.66}, "longest_move_of_an_atom_Å": {"HSE06": 0.87, "DD-r²SCAN": 0.87, "HISS": 0.87, "r²SCAN": 0.87}, "part_of_each_relaxation_energy_from_ions_beyond_the_cell_eV": 0.28, "states": [{"charge": -1, "net_spin_μB": 0, "structure_in_HSE06": "One Mg lies on a 7-fold site of Hf, with 7 O at 2.03 to 2.30 Å. One Sc lies on a 7-fold site of Hf, with 6 O at 2.07 to 2.25 Å. Those two atoms are 3.63 Å apart. Of the host's other atoms, these have drawn together: O–O from 2.79 to 1.46 Å.", "relaxation_energy_eV": {"HSE06": 2.81, "DD-r²SCAN": 2.96, "HISS": 3.71, "r²SCAN": 1.42}, "phonon_energy_meV": {"HSE06": 84, "DD-r²SCAN": 83, "HISS": 91, "r²SCAN": 75}, "Huang_Rhys_factor": {"HSE06": 34.0, "DD-r²SCAN": 36.0, "HISS": 41.0, "r²SCAN": 19.0}}, {"charge": -2, "net_spin_μB": 1, "structure_in_HSE06": "One Mg lies on a 7-fold site of Hf, with 7 O at 2.02 to 2.50 Å. One Sc lies on a 7-fold site of Hf, with 7 O at 2.06 to 2.27 Å. Those two atoms are 3.61 Å apart.", "relaxation_energy_eV": {"HSE06": 4.0, "DD-r²SCAN": 4.32, "HISS": 4.48, "r²SCAN": 3.79}, "phonon_energy_meV": {"HSE06": 32, "DD-r²SCAN": 33, "HISS": 35, "r²SCAN": 31}, "Huang_Rhys_factor": {"HSE06": 120.0, "DD-r²SCAN": 120.0, "HISS": 120.0, "r²SCAN": 120.0}}], "electron_capture": {"reaction": "Mg_Hf–Sc_Hf(-1) + e⁻ → Mg_Hf–Sc_Hf(-2)", "centre": "repulsive", "energy_released_eV": {"HSE06": 3.7, "DD-r²SCAN": 4.4, "HISS": 4.08, "r²SCAN": 3.59}, "barrier_rests_on_an_extended_curve_in": "HSE06, DD-r²SCAN, HISS and r²SCAN", "barrier_on_the_curves_eV": {"HSE06": 0.03, "DD-r²SCAN": 0.0, "HISS": 0.05, "r²SCAN": 0.01}, "Marcus's_barrier_eV": {"HSE06": 0.01, "DD-r²SCAN": 0.04, "HISS": 0.0}, "emitted_light_eV": {"DD-r²SCAN": 0.09}, "doubts_on_the_cross_section": "In HSE06 and HISS the curves cross close to the minimum at which the coupling was taken, where a coupling that is linear in the move vanishes, so the cross-section may be off tenfold or more, mostly by being too small. The coupling was taken at a minimum beyond the stretch over which the curves follow one orbital, so it may be another orbital's.", "direct_multiphonon_cross_section_at_300_K_cm²": {"HSE06": 2e-19, "HISS": 1.7e-19}, "its_range_among_the_hybrids_in_decades": 0.1, "in_HSE06": {"coupling_eV_per_u½Å": 0.025, "coupling_taken_at": "Mg_Hf–Sc_Hf(-1)", "Sommerfeld_factor_at_300_K": 0.009, "coefficient_at_300_K_cm³_per_s": 1.9e-12, "cross_section_cm²": {"150 K": 4.9e-20, "450 K": 3.7e-19}, "its_activation_energy_near_300_K_eV": 0.04}}, "hole_capture": {"reaction": "Mg_Hf–Sc_Hf(-2) + h⁺ → Mg_Hf–Sc_Hf(-1)", "centre": "attractive", "energy_released_eV": {"HSE06": 2.02, "DD-r²SCAN": 2.18, "HISS": 2.49, "r²SCAN": 0.99}, "barrier_rests_on_an_extended_curve_in": "r²SCAN", "Marcus's_barrier_eV": {"HSE06": 0.14, "DD-r²SCAN": 0.15, "HISS": 0.16}, "absorbed_light_that_frees_the_carrier_eV": {"DD-r²SCAN": 6.49}, "doubts_on_the_cross_section": "The coupling was taken at a minimum beyond the stretch over which the curves follow one orbital, so it may be another orbital's. An attractive centre often captures much faster through its hydrogen-like states.", "direct_multiphonon_cross_section_at_300_K_cm²": {"HSE06": 5.1e-18, "DD-r²SCAN": 4.5e-18, "HISS": 5.1e-20, "r²SCAN": 1.4e-17}, "its_range_among_the_hybrids_in_decades": 2.0, "in_HSE06": {"coupling_eV_per_u½Å": 0.039, "coupling_taken_at": "Mg_Hf–Sc_Hf(-1)", "Sommerfeld_factor_at_300_K": 30.0, "coefficient_at_300_K_cm³_per_s": 3.3e-11, "cross_section_cm²": {"150 K": 1.3e-22, "450 K": 2.5e-16}, "its_activation_energy_near_300_K_eV": 0.3}}, "agreement_between_methods": {"the_level_lies": {"in the gap's lower half": "HSE06, DD-r²SCAN, HISS and r²SCAN"}, "the_lower_barrier_on_the_curves_is": {"the electron's": "HSE06, DD-r²SCAN, HISS and r²SCAN"}, "the_electron's_capture_is": {"not inverted": "HSE06, HISS and r²SCAN", "inverted": "DD-r²SCAN"}, "the_hole's_capture_is": {"not inverted": "HSE06, DD-r²SCAN, HISS and r²SCAN"}, "range_of_λ_among_the_hybrids_as_percent_of_its_mean": 19}, "atoms_in_HSE06": {"orbital_that_takes_the_carrier": "By Löwdin's projections at x = 0.5 and one k-point, which can make like atoms differ, it has 46% on O2 (mostly p) and 31% on O12 (mostly p), and 3% on the half of the atoms that is furthest from the defect.", "bonds_and_near_distances_that_change_most_Å_from_-1_to_-2": ["O12–O2 1.456 → 2.750", "O2–Sc1 3.063 → 2.223", "Hf3–O2 2.993 → 3.749", "O7–Mg1 2.291 → 2.496", "Hf3–O12 2.185 → 1.983", "Hf1–O12 2.184 → 2.001"], "columns": "atom | place at x = 0, in Å from the defect's middle | move to x = 1, in Å | moments at x = 0 and 1, in μB | Bader charges likewise", "nearest_atoms": ["Mg1 | -0.21 -1.21 1.34 | 0.07 0.06 0.14 | 0.00 0.01 | 1.77 1.77", "Sc1 | 0.21 1.21 -1.34 | 0.05 -0.03 0.09 | 0.00 0.00 | 2.16 2.17", "O1 | -0.83 -2.52 -0.07 | 0.01 0.03 0.02 | 0.00 0.00 | -1.44 -1.44", "O2 | 0.96 0.47 1.53 | 0.11 -0.06 -0.86 | 0.00 0.82 | -0.77 -0.84", "O3 | 1.59 -2.14 1.71 | 0.03 0.04 -0.04 | 0.00 0.02 | -1.39 -1.39", "O4 | 1.44 -0.35 -1.91 | 0.02 0.00 -0.01 | 0.00 0.04 | -1.37 -1.35", "O5 | -0.40 2.66 -2.68 | 0.01 0.00 0.01 | 0.00 0.00 | -1.40 -1.41", "O6 | 1.97 2.15 -0.80 | 0.07 0.11 -0.10 | 0.00 0.00 | -1.37 -1.36", "O7 | -1.21 0.08 -0.27 | -0.14 0.03 -0.04 | 0.00 0.00 | -1.44 -1.41", "O8 | -1.26 -2.58 2.60 | 0.00 -0.02 0.01 | 0.00 0.00 | -1.44 -1.43", "O9 | -0.87 0.11 -2.92 | 0.01 -0.01 0.00 | 0.00 0.00 | -1.40 -1.41", "O10 | -0.79 2.74 -0.03 | -0.01 -0.01 0.01 | 0.00 0.01 | -1.40 -1.41", "O11 | -1.70 0.13 2.45 | -0.06 0.00 -0.04 | 0.00 0.00 | -1.43 -1.44", "O12 | 0.90 0.04 2.92 | -0.27 -0.34 0.37 | 0.00 0.02 | -0.79 -1.38", "Hf1 | 2.38 -1.47 3.49 | -0.10 0.05 0.03 | 0.00 0.00 | 2.75 2.76", "Hf2 | 2.78 1.61 1.03 | 0.04 0.02 -0.10 | 0.00 0.01 | 2.76 2.75", "Hf3 | -0.62 1.21 3.96 | 0.05 -0.08 0.00 | 0.00 0.00 | 2.77 2.75", "O13 | 0.26 0.35 5.69 | -0.09 0.16 0.21 | 0.00 0.00 | -1.37 -1.36"]}, "curves_in_HSE06": {"columns": "x | Q in u½Å | the cell's energy in eV above its own minimum, of Mg_Hf–Sc_Hf(-1) | of Mg_Hf–Sc_Hf(-2). Brackets mark a point that the curve leaves out, as one charge's electrons are changing their state there or before it, and a dash one that wasn't obtained.", "points": ["-0.25 | -1.44 | 2.662 | –", "-0.20 | -1.14 | 1.450 | –", "-0.14 | -0.81 | 0.630 | –", "-0.10 | -0.56 | 0.267 | (4.321)", "0.00 | 0.00 | 0.000 | (3.716)", "0.12 | 0.72 | 0.268 | 2.526", "0.25 | 1.43 | 0.825 | 1.513", "0.38 | 2.15 | 1.435 | 0.889", "0.50 | 2.87 | 1.964 | 0.533", "0.62 | 3.58 | 2.304 | 0.338", "0.75 | 4.30 | 2.447 | 0.210", "0.88 | 5.02 | 2.497 | 0.066", "1.00 | 5.73 | 2.530 | 0.000", "1.19 | 6.81 | (2.693) | 0.165", "1.35 | 7.77 | (3.086) | 0.616", "1.53 | 8.75 | (3.823) | 1.425", "1.69 | 9.71 | (4.974) | 2.637"]}, "host_crystal": {"primitive_cell_Å": ["5.1136 0.0000 -0.0068", "0.0000 5.1816 0.0000", "-0.8647 0.0000 5.2237"], "supercell_matrix": [[-1, 2, -1], [1, 2, 1], [2, -1, -1]], "nearest_image_Å": 12.4, "means_over_directions_in_r²SCAN": {"optical_permittivity": 4.55, "static_permittivity": 17.6, "mean_longitudinal_optical_phonon_meV": 83}, "masses_of_one_band_and_valley_in_HSE06": {"electron": {"density_of_states": 1.6, "harmonic_mean": 1.3}, "hole": {"density_of_states": 3.1, "harmonic_mean": 2.7}}}, "notes_on_the_results": {"notes_with_values_in_HSE06_unless_they_name_another_method": ["At the other charge's structure Mg_Hf–Sc_Hf(-1) has a lower electronic state than the one whose values are given: by 0.84 eV in HSE06 (net spin 0 μB), 1.08 eV in DD-r²SCAN (net spin 0 μB), 1.26 eV in HISS (net spin 0 μB) and 0.38 eV in r²SCAN (net spin 0 μB).", "This Mg_Hf–Sc_Hf(-2) lies 0.17 eV above the lowest that was found at that charge, and so is metastable. The level between the two charges' lowest states is at 1.85 eV from the valence band's edge.", "Mg_Hf–Sc_Hf(-2) is never the lowest charge (a negative U), by at least 0.18 eV: -1 and -3 are equal at 1.67 eV from the valence band's edge.", "In HSE06, DD-r²SCAN, HISS and r²SCAN the carrier changes its orbital on the defect between the minima. The curves keep to one orbital, so barriers beyond that change are less sure.", "In HSE06, DD-r²SCAN and HISS an atom moves by over 0.6 Å, so one straight vibration describes the change only roughly.", "In r²SCAN the relaxation energy of Mg_Hf–Sc_Hf(-1) is from a calculated point that the curves leave out, where the carrier has partly spread. The extended curve passes above it, at 1.75 eV, since the spreading lowers that point and the extension can overshoot, so the hole's barrier is rough.", "In r²SCAN a curve has a hump between the minima, so the straight line is a poor path, and its barriers, phonon energies and cross-sections may be far off."]}, "run_times": ["HSE06 relaxation and search for lower electronic states in our DFT code, 4 runs (144 atoms): 31 to 98 s each on one H100.", "HSE06 in our DFT code: both charges' relaxations, the points of both curves, and the searches for lower electronic states (144 atoms): 350 s on one H100.", "HSE06 relaxation of the perfect supercell, and band edges in the primitive cell, in our DFT code (144 atoms): 19 s on one H200.", "HSE06 electron–phonon couplings with the band edges in our DFT code (144 atoms): 69 s on one H100.", "DD-r²SCAN in our DFT code: both charges' relaxations, the points of both curves, and the searches for lower electronic states (144 atoms): 417 s on one H100.", "DD-r²SCAN relaxation of the perfect supercell, and band edges in the primitive cell, in our DFT code (144 atoms): 17 s on one H200.", "HISS in our DFT code: both charges' relaxations, the points of both curves, and the searches for lower electronic states (144 atoms): 413 s on one H100.", "HISS relaxation of the perfect supercell, and band edges in the primitive cell, in our DFT code (144 atoms): 49 s on one H200.", "r²SCAN in our DFT code: both charges' relaxations, the points of both curves, and the searches for lower electronic states (144 atoms): 1,613 s on 32 vCPUs (Intel Xeon 6975P-C).", "r²SCAN relaxation of the perfect supercell, and band edges in the primitive cell, in our DFT code (144 atoms): 20 s on 32 vCPUs (AMD EPYC)."]}